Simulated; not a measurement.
{"formula": "Mn4AlGe", "space_group": "Pmc2_1", "property": "altermagnetism and spin splitting", "method": {"name": "r²SCAN", "program": "The DFT code and BoltzTraP2 26.3.1", "known_error": "Its classing of a given order agreed with a second analysis for all 137 antiferromagnets in our tests, and r²SCAN overstated the largest splitting by 40% in the one metal that we set against photoemission (Yang et al., arXiv:2405.12575)."}, "notes": ["These values belong to the calculated collinear order, which may well not be the real one, and another order would have others.", "The remaining notes are on the crystal's structure and ground state.", "r²SCAN can give a metal moments that are too large, or that the real one lacks, and can choose the wrong order.", "r²SCAN's large moments on Mn made several metals' volumes over 5% too large in our tests."], "structure": {"cell": {"a": 3.874, "b": 8.13, "c": 5.394}, "sites": [["Mn", "2a", 0, -0.0006, 0], ["Mn", "2a", 0, 0.3325, 0.4631], ["Mn", "2b", 0.5, 0.1778, 0.7403], ["Mn", "2b", 0.5, 0.4849, 0.2096], ["Al", "2a", 0, 0.342, 0.9415], ["Ge", "2b", 0.5, 0.159, 0.2376]], "relaxed_in": "r²SCAN", "starting_structure": "a guess, made by putting other elements into another crystal's structure, and relaxing or resizing it with learned potentials"}, "values": {"is_altermagnet": true, "largest_spin_moment_within_a_sphere_μB": 3.63, "wave_type": "d", "mean_splitting_in_the_top_1_eV_of_filled_states_eV": 0.055, "mean_splitting_in_the_bottom_1_eV_of_empty_states_eV": 0.052, "largest_splitting_in_those_filled_states_eV": 0.35, "largest_spin_polarisation_of_a_current_percent": 37, "is_clearly_below_other_sorts_of_order": false, "best_other_order_less_best_altermagnet_meV_per_magnetic_atom": null}, "ground_state": {"method": "r²SCAN", "program": "dft", "energy_above_hull_meV_per_atom": 39, "magnetic_order": "antiferromagnetic"}, "notes_on_the_results": {"notes": ["In the calculated order, spins are opposed in all of the Mn2–Mn4 pairs at 2.68 Å and in all of the Mn1–Mn1 pairs at 2.70 Å. An element's sites are numbered as they come in the structure. The real crystal's pattern can be another.", "It is an altermagnet, of d-wave type. No translation or inversion takes one spin's atoms to the other's, but a twofold screw rotation does. So the two spins' bands are split, with a sign that changes across two surfaces through Γ. Of the orders that were searched, the best that isn't an altermagnet came out no higher than it. That compares the best order of each sort on the structure and k-points of the search's rougher runs, and so leaves out what each gains by relaxing. An order that alternates from cell to cell is no altermagnet. For each of the 7 distinct ways to double the cell, the one that is most like this order was also run, with no atom moved from this order's own relaxed structure. The lowest of those, which alternates across the (010) planes, lies 44 meV per Mn higher.", "The splittings leave out spin–orbit coupling, and are between each band and the same band of the other spin at its k-point. A mean splitting is over a mesh of 1,009 k-points that is skewed to keep off the planes where symmetry allows no splitting. The largest splitting found in the top 1 eV of the filled states is 0.35 eV, between −1.19 and −0.84 eV from the Fermi level, at a point near k = (0, 0.31, 0.19). Bands are paired in order of energy, which understates a splitting where they cross. By BoltzTraP2, at 300 K and with one relaxation time for both spins, a current is polarised by up to 37%, one way along [0 1 2] and the other way along [0 1 −2]. Here k is in the reciprocal axes of the conventional cell."]}, "run_times": {"this_property": ["r²SCAN single point with band energies (12 atoms, 528 k-points, bands at 504 k-points, spin-polarised): 96 s on 16 vCPUs (AMD EPYC).", "BoltzTraP2, band interpolation and Boltzmann transport for one spin (12 atoms, 7 bands, 330 irreducible k-points): 2 s on 16 vCPUs (AMD EPYC).", "r²SCAN single point, 8 runs (spin-polarised): from 23 s (12 atoms, 256 k-points) to 60 s (24 atoms, 128 k-points) on 16 vCPUs (AMD EPYC), summing to 6.0 min.", "Together these used 2.0 vCPU-hours."]}}